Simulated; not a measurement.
{"formula": "InAlSb2", "space_group": "P-4m2", "property": "spin–orbit splittings at the band edges", "method": {"name": "r²SCAN with spin–orbit coupling", "program": "dft", "known_error": "In our tests on 11 semiconductors with no atom heavier than tellurium, r²SCAN's split-off energies were typically 5% under the measured ones (in Carrier and Wei, arXiv:cond-mat/0403409), while its gaps are usually too narrow, and its spin splittings have had only one test against measurement (Sakano et al., arXiv:1205.3005)."}, "notes": ["The bands, and so the gap, were made self-consistent with spin–orbit coupling, with no atom moved.", "Coordinates of k are in the reciprocal axes of the conventional cell.", "The remaining notes are on the crystal's structure and ground state.", "Without spin–orbit coupling, a narrow gap in r²SCAN+rVV10 of a compound of Sb, Te, Hg or Tl can be too wide as well as too narrow.", "With spin–orbit coupling a gap in r²SCAN+rVV10 is usually too narrow, so it needn't be nearer the real one than the gap without."], "structure": {"cell": {"a": 4.476, "c": 6.34}, "sites": [["In", "1a", 0, 0, 0], ["Al", "1c", 0.5, 0.5, 0.5], ["Sb", "2g", 0, 0.5, 0.2669]], "relaxed_in": "r²SCAN+rVV10", "starting_structure": "a calculated one from the Materials Project"}, "values": {"r²SCAN_gap_without_the_coupling_eV": 1.02, "r²SCAN_gap_with_the_coupling_eV": 0.8, "valence_top_at": "Γ", "conduction_bottom_at": "near k = (0.49, 0, 0.5)", "valence_split_off_energy_eV": 0.69, "valence_spin_splitting_meV": 0, "valence_spin_splitting_coefficient_α_eV_Å": "under 0.05", "conduction_spin_splitting_meV": 5, "conduction_spin_splitting_coefficient_α_eV_Å": 0.4}, "ground_state": {"method": "r²SCAN+rVV10", "program": "dft", "energy_above_hull_meV_per_atom": 8, "magnetic_order": "none"}, "notes_on_the_results": {"notes": ["Without the coupling, the valence edge at Γ has three levels within 179 meV. With it, the second pair of levels there lies 114 meV lower than the first, and the third 762 meV lower. That fits one threefold level which the crystal field has split, with a split-off energy of 689 meV, though the levels' orbitals weren't examined.", "Without the coupling, the conduction edge isn't a threefold level that lies clear of the other bands, so it gets no split-off energy.", "Spins at the valence edge: the band's two branches lie within 1 meV of each other. Near Γ they have no splitting that is linear in k, or one with a coefficient under 0.05 eV Å.", "Spins at the conduction edge: the band's two branches lie 4.5 meV apart. The edge lies 0.007 Å⁻¹ from R, where time reversal makes them meet, and 1.5 meV lower than the band there. Near R they part by 2αk, with a linear coefficient α of 0.40 eV Å along [0 1 0], 0.31 along [1 0 0], and next to nothing at right angles to both. The spins circle round the point at right angles to k, in Rashba's pattern. Their component along any one axis makes up at most 62% of their squared length, with each direction of k weighted by its splitting squared. By the same measure, Rashba's pattern makes up 98%. The points that are equivalent to it, or nearly, have other axes, and over them all the share is 50%.", "The remaining notes are on the crystal's structure and ground state.", "The crystal lies 8 meV per atom above another structure of this formula, one from Alexandria in space group I-42d."]}, "run_times": {"this_property": ["r²SCAN single point, 2 runs (4 atoms): 3 s (294 k-points) and 6 s (72 k-points) on 4 vCPUs.", "r²SCAN single point with band energies, 2 runs (4 atoms, 72 k-points): 10 s (bands at 27 k-points) and 13 s (bands at 66 k-points) on 4 vCPUs (Intel Xeon).", "r²SCAN+SOC single point with band energies (4 atoms, 72 k-points, with a search for the band edges over many further k-points): 13 s on 16 vCPUs (AMD EPYC).", "Together these used 5.6 vCPU-minutes."]}}